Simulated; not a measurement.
{"formula": "LaZnSbO", "space_group": "P4/nmm", "property": "point defect", "of": {"defect": "interstitial H"}, "method": {"name": "HSE06 supercell at one k-point, with the atoms held where r²SCAN left them after a search in PBEsol, and corrected for its size", "program": "VASP 6.6.1, with our DFT code for the band gap and the permittivities, and pydefect 0.10.1 for the correction", "known_error": "Hydrogen's levels were 0.09 eV from measured ones on average in eight semiconductors."}, "notes": ["Only its likeliest places were calculated, so a lower one may have been missed. Only the nearest neighbours are listed, so longer bonds may be left out.", "The remaining notes are on the crystal's structure and ground state.", "With spin–orbit coupling a gap in r²SCAN is usually too narrow, so it needn't be nearer the real one than the gap without."], "caution": "Some of these results are doubtful; see the notes after them.", "structure": {"origin_choice": 2, "cell": {"a": 4.228, "c": 9.602}, "sites": [["La", "2c", 0.25, 0.25, 0.3796], ["Zn", "2a", 0.75, 0.25, 0], ["Sb", "2c", 0.25, 0.25, 0.8226], ["O", "2b", 0.75, 0.25, 0.5]], "relaxed_in": "r²SCAN", "starting_structure": "a calculated one from the Materials Project"}, "values": {"host_band_gap_eV": 0.58, "stable_charges": [1, -1], "transition_levels": [{"charges": "+1/-1", "above_valence_band_eV": 0.25, "below_conduction_band_eV": 0.33}]}, "ground_state": {"method": "r²SCAN", "program": "our DFT code", "energy_above_hull_meV_per_atom": 0, "magnetic_order": "none"}, "notes_on_the_results": {"notes": ["Charges from +1 to −1 were calculated, in a supercell of 48 atoms whose images lie 9.5 Å apart. There, at one mean-value k-point, away from Γ, VASP relaxed eleven defect structures with PBEsol, and then, with r²SCAN, the best at each charge that the defect held. A relaxation stops, often at its first step in the second functional, once it is predicted to gain under 4 meV more in the first or 8 meV in the second, and that gain is counted. One that runs out of steps may have up to 50 meV left. The size correction (after Kumagai and Oba) uses a static permittivity of 24 to 26 by axis, from our DFT code's perturbation theory with r²SCAN. That functional gives this crystal a direct gap of only 0.20 eV, so the permittivity is a rough one, from a coarse k-mesh that avoids the points of high symmetry.", "VASP then ran HSE06 on three of the defect's structures and on the perfect cell, with the atoms held. Those are the states that were stable in r²SCAN or might become so, and the hybrid hasn't tested any other charge. The valence-band top is the perfect cell's highest level, moved by r²SCAN's step from its k-point to the true top, and the gap of 0.6 eV is HSE06's by our DFT code. Spin–orbit coupling is left out, and may narrow that gap by up to a few tenths of an eV.", "As the Fermi level rises through the gap, the defect's charge goes from +1 to −1. (+1/−1) lies 0.25 eV above the valence-band top and 0.33 eV below the conduction-band bottom. It takes more than one electron at once (negative U), and there the charge 0 lies 0.23 eV higher by a hydrogen-like estimate.", "Counting from the valence-band top, the study from r²SCAN's energies, in the same gap, has (+1/−1) at 0.17 eV.", "At a charge of +1, it has 1 Sb at 1.79 Å. At a charge of −1, it has 1 Zn at 1.66 Å and 1 La at 2.18 Å, and one Zn atom has moved 1.0 Å towards it.", "The remaining notes are on the crystal's structure and ground state.", "In r²SCAN, a gap as narrow as this crystal's is often half the real one, or less."]}, "run_times": {"this_property": ["Our DFT code, r²SCAN single point (8 atoms, 64 k-points): 8 s on 4 vCPUs (Intel Xeon).", "Our DFT code, HSE06 single point (8 atoms, 147 k-points): 2.0 min on 16 vCPUs (Intel Xeon).", "Our DFT code, HSE06 single point with band energies, 5 runs (8 atoms, 147 k-points): from 2.5 min (bands at 5 k-points) to 4.9 min (bands at 9 k-points) on 16 vCPUs (Intel Xeon), summing to 19 min.", "Our DFT code, r²SCAN single point with band energies (8 atoms, 147 k-points, bands at 4 k-points): 11 s on 4 vCPUs (Intel Xeon).", "Our DFT code, r²SCAN DFPT permittivity and Born charges with their ground state (8 atoms, 75 k-points): 5.6 min on 4 vCPUs (Intel Xeon).", "Our DFT code, r²SCAN DFPT Γ-point phonons with their ground state (8 atoms, 75 k-points): 6.2 min on 16 vCPUs (Intel Xeon).", "pydefect, finite-size charge corrections, 13 runs: 2 to 3 s each on 4 vCPUs (AMD EPYC), summing to 28 s.", "Its runs, timed or not, include those on the perfect crystal, and the semilocal search for the defect's structures."]}}